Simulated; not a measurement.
{"formula": "La4Co2Sn5", "space_group": "C2/m", "property": "magnetic ground state among collinear orders", "method": {"name": "r²SCAN", "program": "dft", "known_error": "On metals of V to Ni other than oxides and halides in our tests, it told rightly whether a magnet has a net moment or is an antiferromagnet in 82 of 96, made strong magnets' net moments 14% too large on average, and gave moments to 13 of 22 that have no magnetic order. Its competing phases and elements may have used any of our builds. Put on one zero, their energies agreed within 0.13 meV per atom in nine of ten, but about one magnetic run in fifty ended in another state."}, "notes": ["The moments are spins alone, and a site's is that within a sphere whose radius is about 0.4 of its atom's shortest bond.", "A label such as La1 counts that element's sites, in the structure's order.", "The values with spin–orbit coupling rest on a further run, with no atom moved and the spins started along c. All the others leave it out.", "r²SCAN puts the magnetic metals Cr, Fe and Co too low in energy beside many of their compounds, so one that has been made can seem unstable, most of all where that element is among its competing phases.", "Plain r²SCAN's moments in the antiferromagnetic metals that we tested were about right where the measured ones are large, but 1 to 2 μB too high where those are about 2 μB or less. Plain r²SCAN also gives moments, small or large, to many metals that have no magnetic order."], "caution": "Some of these results are doubtful; see the notes after them.", "values": {"magnetic_order": "antiferromagnetic", "kind_of_order_is_decided_in_this_method": true, "net_moment_μB_per_formula_unit": 0.0, "site_moments_μB": {"La1": [0.04, -0.04], "Co": [1.67, -1.67], "Sn1": [0.04, -0.04], "Sn2": [0.03, -0.03]}, "with_spin_orbit": {"sizes_of_spin_moments_μB": {"Co": 1.67}}, "without_it_on_the_same_k_points": {"sizes_of_spin_moments_μB": {"Co": 1.67}}, "list_of_orders": [{"order": "the ground state's order (spins opposed in none of the Co–Co pairs at 4.34 Å, none at 5.22 Å and all at 6.82 Å)", "energy_meV_per_magnetic_atom": -13.0}, {"order": "parallel spins", "energy_meV_per_magnetic_atom": 0}, {"order": "spins opposed in half of the Co–Co pairs at 4.34 Å, none at 5.22 Å and all at 6.82 Å", "energy_meV_per_magnetic_atom": 4.4}, {"order": "spins opposed in half of the Co–Co pairs at 4.34 Å, none at 5.22 Å and none at 6.82 Å", "energy_meV_per_magnetic_atom": 12.2}, {"order": "spins opposed in all of the Co–Co pairs at 4.34 Å, none at 5.22 Å and all at 6.82 Å", "energy_meV_per_magnetic_atom": 22}]}, "structure": {"cell": {"a": 14.589, "b": 4.675, "c": 11.191, "beta": 129.34}, "sites": [["La", "4i", 0.0647, 0, 0.725], ["La", "4i", 0.3338, 0, 0.7193], ["Co", "4i", 0.2272, 0, 0.1432], ["Sn", "2a", 0, 0, 0], ["Sn", "4i", 0.3484, 0, 0.0237], ["Sn", "4i", 0.3752, 0, 0.4464]], "relaxed_in": "r²SCAN", "starting_structure": "a calculated one from the Materials Project"}, "ground_state": {"method": "r²SCAN", "program": "dft", "energy_above_hull_meV_per_atom": 52}, "notes_on_the_results": {"notes": ["By their coarse meshes of k-points, the list's energies can be several meV off.", "Spins are parallel out to 5.22 Å, and opposed in all of the Co–Co pairs at 6.82 Å and in none at 7.01 Å. The spins form (001) layers 2.5 to 6.2 Å apart, two up and two down.", "This is the lowest state found from 13 collinear starts. The list's distances and energies, per Co, are from rougher runs with fewer k-points, on the structure relaxed from parallel spins. With the full k-points, and relaxed only where that promised a gain, this state lies 11.8 meV per Co below parallel spins. Relaxing this order promised next to no gain, so its structure is the one to which the parallel start relaxed. The list leaves out further states, from +21 up."]}}